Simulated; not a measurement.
{"series": "the step X• + HF → X–F + H (X is the site's own atom), at the dangling bonds in a stack of HfSiO₄ on Si(001)", "what_changes": "the site", "about": "These values are gathered from the members' own records, and the series may have further members that aren't given here. A pair of members is compared in the methods that have both. The methods disagree on it if two put it in opposite orders, each by more than any stated margin, and it's otherwise too close to tell if one is within that margin. Signs are counted likewise. A percentage is null where the mean size is within the margin. Agreement between methods doesn't show that they're right.", "quantities": [{"quantity": "the barrier from the start, in eV", "methods_and_checks": ["Plane-wave PAW DFT, with waves that fade out about a cutoff of 510 eV and end at 561, the one k-point (¼, ¼, ¼) and 0.01 eV of Gaussian smearing. A learned potential proposed each route, and r²SCAN and HSE06 each relaxed its ends and its elastic band, unless a member's note says otherwise. The other hybrids are single points on HSE06's path, and the other functionals on r²SCAN's. Each member has its own lowest route, so the partner atoms can differ, as well as what the series changes. A route has a start and an end. Each is this route's own local minimum, with the reactants or the products side by side, and their lowest form can lie well under it. A site alone was relaxed once from the clean stack's structure, with no search for lower forms. Against 10 measured activation energies of H₂'s reaction with dangling bonds and of the H's loss, with zero-point terms, HSE06 was 0.35 eV off on average (16% of their size). That missed our marks, but beat predicting no change between like cases. The others' mean misses were: HISS 0.36 eV (17%), r²SCAN 0.39 eV (18%). At the Si and Ge of a channel, its barriers counted from H₂ in the gas were on average 0.33 eV too low (21%), and its energies to free an H atom 0.48 eV too high (18%). Some of the measured barriers count from H₂ dissolved in the oxide, which could move that first error by 0.1 eV (6%) either way. Those are all in Si, SiGe, SiC or SiO₂, and no other material's, passivant's or step's energy was checked."], "members": [{"member": "a dangling bond on Si, backed by three Si, at H114, 0.6 Å into the Si from interface 1, the upper (001) face of Si under HfSiO₄", "note": "In HSE06 and r²SCAN the H that is given off ends bonded to Hf134, and not as a free atom. In HSE06 the path from the end has to climb at least 0.75 eV out of a well past the top, which is more than its barrier. So no rate is given that way. In HSE06 the path passes a well of at least 0.75 eV, so it is more than one step, and only one of its tops was climbed. In r²SCAN the path from the end has to climb at least 0.70 eV out of a well past the top, which is more than its barrier. So no rate is given that way. In r²SCAN the path passes a well of at least 0.70 eV, so it is more than one step, and only one of its tops was climbed.", "HSE06": 1.25, "HISS": 1.31, "LC-ωPBE": 1.23, "r²SCAN": 1.24, "r²SCAN+rVV10": 1.28, "RPBE": 1.21}, {"member": "a dangling bond on Si, backed by three Si, at H126, 0.5 Å into the Si from interface 2, the lower (001) face of Si under HfSiO₄", "note": "In HSE06 and r²SCAN the H that is given off ends bonded to Si16, and not as a free atom.", "HSE06": 1.44, "HISS": 1.65, "LC-ωPBE": 1.66, "r²SCAN": 1.41, "r²SCAN+rVV10": 1.43, "RPBE": 1.14}, {"member": "a dangling bond on Si, backed by two Si and one O, at H108, 0.7 Å into the Si from interface 1, the upper (001) face of Si under HfSiO₄", "note": "In HSE06 and r²SCAN the H that is given off ends bonded to Si95, and not as a free atom.", "HSE06": 0.99, "HISS": 1.18, "LC-ωPBE": 1.38, "r²SCAN": 0.97, "r²SCAN+rVV10": 0.98, "RPBE": 0.8}, {"member": "a dangling bond on Si, backed by two Si and one O, at H120, 0.6 Å into the Si from interface 2, the lower (001) face of Si under HfSiO₄", "note": "In HSE06 and r²SCAN the H that is given off ends bonded to Si13, and not as a free atom. In HSE06 the program warned that an end may lie above its minimum, which would make the barrier from it too low. In HSE06 the path passes a well of at least 0.48 eV, so it is more than one step, and only one of its tops was climbed. In HSE06 the path dips at least 0.28 eV under its start on that side of the top, so the barrier from that dip is higher.", "HSE06": 1.18, "HISS": 1.38, "LC-ωPBE": 1.59, "r²SCAN": 1.18}], "agreement": {"margin": 0.05, "all methods": {"on_each_member's_sign": {"agree": 4, "disagree": 0}, "on_each_pair's_order": {"agree": 3, "disagree": 3}}, "HISS against HSE06": {"on_each_member's_sign": {"agree": 4, "disagree": 0}, "on_each_pair's_order": {"agree": 5, "disagree": 1}, "mean_difference": 0.165, "mean_absolute_difference_as_percent_of_the_mean_size": 13.6, "mean_absolute_difference_in_changes_between_members_as_percent_of_their_mean_size": 32.4}, "LC-ωPBE against HSE06": {"on_each_member's_sign": {"agree": 4, "disagree": 0}, "on_each_pair's_order": {"agree": 4, "disagree": 2}, "mean_difference": 0.25, "mean_absolute_difference_as_percent_of_the_mean_size": 21.4, "mean_absolute_difference_in_changes_between_members_as_percent_of_their_mean_size": 102.8}, "r²SCAN against HSE06": {"on_each_member's_sign": {"agree": 4, "disagree": 0}, "on_each_pair's_order": {"agree": 6, "disagree": 0}, "mean_difference": -0.015, "mean_absolute_difference_as_percent_of_the_mean_size": 1.2, "mean_absolute_difference_in_changes_between_members_as_percent_of_their_mean_size": 7.0}, "r²SCAN+rVV10 against HSE06": {"on_each_member's_sign": {"agree": 3, "disagree": 0}, "on_each_pair's_order": {"agree": 3, "disagree": 0}, "mean_difference": 0.00333, "mean_absolute_difference_as_percent_of_the_mean_size": 1.4, "mean_absolute_difference_in_changes_between_members_as_percent_of_their_mean_size": 8.9}, "RPBE against HSE06": {"on_each_member's_sign": {"agree": 3, "disagree": 0}, "on_each_pair's_order": {"agree": 2, "disagree": 1}, "mean_difference": -0.177, "mean_absolute_difference_as_percent_of_the_mean_size": 14.4, "mean_absolute_difference_in_changes_between_members_as_percent_of_their_mean_size": 57.8}}}, {"quantity": "the reverse barrier, in eV", "methods_and_checks": ["Plane-wave PAW DFT, with waves that fade out about a cutoff of 510 eV and end at 561, the one k-point (¼, ¼, ¼) and 0.01 eV of Gaussian smearing. A learned potential proposed each route, and r²SCAN and HSE06 each relaxed its ends and its elastic band, unless a member's note says otherwise. The other hybrids are single points on HSE06's path, and the other functionals on r²SCAN's. Each member has its own lowest route, so the partner atoms can differ, as well as what the series changes. A route has a start and an end. Each is this route's own local minimum, with the reactants or the products side by side, and their lowest form can lie well under it. A site alone was relaxed once from the clean stack's structure, with no search for lower forms. Against 10 measured activation energies of H₂'s reaction with dangling bonds and of the H's loss, with zero-point terms, HSE06 was 0.35 eV off on average (16% of their size). That missed our marks, but beat predicting no change between like cases. The others' mean misses were: HISS 0.36 eV (17%), r²SCAN 0.39 eV (18%). At the Si and Ge of a channel, its barriers counted from H₂ in the gas were on average 0.33 eV too low (21%), and its energies to free an H atom 0.48 eV too high (18%). Some of the measured barriers count from H₂ dissolved in the oxide, which could move that first error by 0.1 eV (6%) either way. Those are all in Si, SiGe, SiC or SiO₂, and no other material's, passivant's or step's energy was checked."], "members": [{"member": "a dangling bond on Si, backed by three Si, at H114, 0.6 Å into the Si from interface 1, the upper (001) face of Si under HfSiO₄", "note": "In HSE06 and r²SCAN the H that is given off ends bonded to Hf134, and not as a free atom. In HSE06 the path from the end has to climb at least 0.75 eV out of a well past the top, which is more than its barrier. So no rate is given that way. In HSE06 the path passes a well of at least 0.75 eV, so it is more than one step, and only one of its tops was climbed. In r²SCAN the path from the end has to climb at least 0.70 eV out of a well past the top, which is more than its barrier. So no rate is given that way. In r²SCAN the path passes a well of at least 0.70 eV, so it is more than one step, and only one of its tops was climbed.", "HSE06": 0.44, "HISS": 0.55, "LC-ωPBE": 0.54, "r²SCAN": 0.49, "r²SCAN+rVV10": 0.51, "RPBE": 0.36}, {"member": "a dangling bond on Si, backed by three Si, at H126, 0.5 Å into the Si from interface 2, the lower (001) face of Si under HfSiO₄", "note": "In HSE06 and r²SCAN the H that is given off ends bonded to Si16, and not as a free atom.", "HSE06": 1.64, "HISS": 1.83, "LC-ωPBE": 1.87, "r²SCAN": 1.7, "r²SCAN+rVV10": 1.69, "RPBE": 1.47}, {"member": "a dangling bond on Si, backed by two Si and one O, at H108, 0.7 Å into the Si from interface 1, the upper (001) face of Si under HfSiO₄", "note": "In HSE06 and r²SCAN the H that is given off ends bonded to Si95, and not as a free atom.", "HSE06": 1.79, "HISS": 2.06, "LC-ωPBE": 2.26, "r²SCAN": 1.85, "r²SCAN+rVV10": 1.82, "RPBE": 1.5}, {"member": "a dangling bond on Si, backed by two Si and one O, at H120, 0.6 Å into the Si from interface 2, the lower (001) face of Si under HfSiO₄", "note": "In HSE06 and r²SCAN the H that is given off ends bonded to Si13, and not as a free atom. In HSE06 the program warned that an end may lie above its minimum, which would make the barrier from it too low. In HSE06 the path passes a well of at least 0.48 eV, so it is more than one step, and only one of its tops was climbed. In HSE06 the path dips at least 0.28 eV under its start on that side of the top, so the barrier from that dip is higher.", "HSE06": 1.84, "HISS": 2.08, "LC-ωPBE": 2.22, "r²SCAN": 1.89}], "agreement": {"margin": 0.05, "all methods": {"on_each_member's_sign": {"agree": 4, "disagree": 0}, "on_each_pair's_order": {"agree": 4, "disagree": 0, "too_close_to_tell": 2}}, "HISS against HSE06": {"on_each_member's_sign": {"agree": 4, "disagree": 0}, "on_each_pair's_order": {"agree": 5, "disagree": 0, "too_close_to_tell": 1}, "mean_difference": 0.203, "mean_absolute_difference_as_percent_of_the_mean_size": 14.2, "mean_absolute_difference_in_changes_between_members_as_percent_of_their_mean_size": 12.2}, "LC-ωPBE against HSE06": {"on_each_member's_sign": {"agree": 4, "disagree": 0}, "on_each_pair's_order": {"agree": 5, "disagree": 0, "too_close_to_tell": 1}, "mean_difference": 0.295, "mean_absolute_difference_as_percent_of_the_mean_size": 20.7, "mean_absolute_difference_in_changes_between_members_as_percent_of_their_mean_size": 29.0}, "r²SCAN against HSE06": {"on_each_member's_sign": {"agree": 4, "disagree": 0}, "on_each_pair's_order": {"agree": 5, "disagree": 0, "too_close_to_tell": 1}, "mean_difference": 0.055, "mean_absolute_difference_as_percent_of_the_mean_size": 3.9, "mean_absolute_difference_in_changes_between_members_as_percent_of_their_mean_size": 0.9}, "r²SCAN+rVV10 against HSE06": {"on_each_member's_sign": {"agree": 3, "disagree": 0}, "on_each_pair's_order": {"agree": 3, "disagree": 0}, "mean_difference": 0.05, "mean_absolute_difference_as_percent_of_the_mean_size": 3.9, "mean_absolute_difference_in_changes_between_members_as_percent_of_their_mean_size": 3.0}, "RPBE against HSE06": {"on_each_member's_sign": {"agree": 3, "disagree": 0}, "on_each_pair's_order": {"agree": 2, "disagree": 0, "too_close_to_tell": 1}, "mean_difference": -0.18, "mean_absolute_difference_as_percent_of_the_mean_size": 14.0, "mean_absolute_difference_in_changes_between_members_as_percent_of_their_mean_size": 15.6}}}, {"quantity": "the reaction energy, in eV", "methods_and_checks": ["Plane-wave PAW DFT, with waves that fade out about a cutoff of 510 eV and end at 561, the one k-point (¼, ¼, ¼) and 0.01 eV of Gaussian smearing. A learned potential proposed each route, and r²SCAN and HSE06 each relaxed its ends and its elastic band, unless a member's note says otherwise. The other hybrids are single points on HSE06's path, and the other functionals on r²SCAN's. Each member has its own lowest route, so the partner atoms can differ, as well as what the series changes. A route has a start and an end. Each is this route's own local minimum, with the reactants or the products side by side, and their lowest form can lie well under it. A site alone was relaxed once from the clean stack's structure, with no search for lower forms. Against 10 measured activation energies of H₂'s reaction with dangling bonds and of the H's loss, with zero-point terms, HSE06 was 0.35 eV off on average (16% of their size). That missed our marks, but beat predicting no change between like cases. The others' mean misses were: HISS 0.36 eV (17%), r²SCAN 0.39 eV (18%). At the Si and Ge of a channel, its barriers counted from H₂ in the gas were on average 0.33 eV too low (21%), and its energies to free an H atom 0.48 eV too high (18%). Some of the measured barriers count from H₂ dissolved in the oxide, which could move that first error by 0.1 eV (6%) either way. Those are all in Si, SiGe, SiC or SiO₂, and no other material's, passivant's or step's energy was checked."], "members": [{"member": "a dangling bond on Si, backed by three Si, at H114, 0.6 Å into the Si from interface 1, the upper (001) face of Si under HfSiO₄", "note": "In HSE06 and r²SCAN the H that is given off ends bonded to Hf134, and not as a free atom. In HSE06 the path from the end has to climb at least 0.75 eV out of a well past the top, which is more than its barrier. So no rate is given that way. In HSE06 the path passes a well of at least 0.75 eV, so it is more than one step, and only one of its tops was climbed. In r²SCAN the path from the end has to climb at least 0.70 eV out of a well past the top, which is more than its barrier. So no rate is given that way. In r²SCAN the path passes a well of at least 0.70 eV, so it is more than one step, and only one of its tops was climbed.", "HSE06": 0.81, "HISS": 0.76, "LC-ωPBE": 0.69, "r²SCAN": 0.75, "r²SCAN+rVV10": 0.78, "RPBE": 0.85}, {"member": "a dangling bond on Si, backed by three Si, at H126, 0.5 Å into the Si from interface 2, the lower (001) face of Si under HfSiO₄", "note": "In HSE06 and r²SCAN the H that is given off ends bonded to Si16, and not as a free atom.", "HSE06": -0.19, "HISS": -0.19, "LC-ωPBE": -0.21, "r²SCAN": -0.28, "r²SCAN+rVV10": -0.25, "RPBE": -0.33}, {"member": "a dangling bond on Si, backed by two Si and one O, at H108, 0.7 Å into the Si from interface 1, the upper (001) face of Si under HfSiO₄", "note": "In HSE06 and r²SCAN the H that is given off ends bonded to Si95, and not as a free atom.", "HSE06": -0.8, "HISS": -0.89, "LC-ωPBE": -0.88, "r²SCAN": -0.88, "r²SCAN+rVV10": -0.85, "RPBE": -0.7}, {"member": "a dangling bond on Si, backed by two Si and one O, at H120, 0.6 Å into the Si from interface 2, the lower (001) face of Si under HfSiO₄", "note": "In HSE06 and r²SCAN the H that is given off ends bonded to Si13, and not as a free atom. In HSE06 the program warned that an end may lie above its minimum, which would make the barrier from it too low. In HSE06 the path passes a well of at least 0.48 eV, so it is more than one step, and only one of its tops was climbed. In HSE06 the path dips at least 0.28 eV under its start on that side of the top, so the barrier from that dip is higher.", "HSE06": -0.65, "HISS": -0.7, "LC-ωPBE": -0.63, "r²SCAN": -0.72, "r²SCAN+rVV10": -0.68, "RPBE": -0.54}], "agreement": {"margin": 0.05, "all methods": {"on_each_member's_sign": {"agree": 4, "disagree": 0}, "on_each_pair's_order": {"agree": 6, "disagree": 0}}, "HISS against HSE06": {"on_each_member's_sign": {"agree": 4, "disagree": 0}, "on_each_pair's_order": {"agree": 6, "disagree": 0}, "mean_difference": -0.0475, "mean_absolute_difference_as_percent_of_the_mean_size": 7.8, "mean_absolute_difference_in_changes_between_members_as_percent_of_their_mean_size": 5.1}, "LC-ωPBE against HSE06": {"on_each_member's_sign": {"agree": 4, "disagree": 0}, "on_each_pair's_order": {"agree": 6, "disagree": 0}, "mean_difference": -0.05, "mean_absolute_difference_as_percent_of_the_mean_size": 9.8, "mean_absolute_difference_in_changes_between_members_as_percent_of_their_mean_size": 9.1}, "r²SCAN against HSE06": {"on_each_member's_sign": {"agree": 4, "disagree": 0}, "on_each_pair's_order": {"agree": 6, "disagree": 0}, "mean_difference": -0.075, "mean_absolute_difference_as_percent_of_the_mean_size": 12.2, "mean_absolute_difference_in_changes_between_members_as_percent_of_their_mean_size": 1.9}, "r²SCAN+rVV10 against HSE06": {"on_each_member's_sign": {"agree": 4, "disagree": 0}, "on_each_pair's_order": {"agree": 6, "disagree": 0}, "mean_difference": -0.0425, "mean_absolute_difference_as_percent_of_the_mean_size": 6.9, "mean_absolute_difference_in_changes_between_members_as_percent_of_their_mean_size": 2.1}, "RPBE against HSE06": {"on_each_member's_sign": {"agree": 4, "disagree": 0}, "on_each_pair's_order": {"agree": 6, "disagree": 0}, "mean_difference": 0.0275, "mean_absolute_difference_as_percent_of_the_mean_size": 15.9, "mean_absolute_difference_in_changes_between_members_as_percent_of_their_mean_size": 15.3}}}, {"quantity": "the top's height over the separated reactants, with the site neutral, any molecule in the gas and any carrier at the band edge of Si, in eV", "methods_and_checks": ["Plane-wave PAW DFT, with waves that fade out about a cutoff of 510 eV and end at 561, the one k-point (¼, ¼, ¼) and 0.01 eV of Gaussian smearing. A learned potential proposed each route, and r²SCAN and HSE06 each relaxed its ends and its elastic band, unless a member's note says otherwise. The other hybrids are single points on HSE06's path, and the other functionals on r²SCAN's. Each member has its own lowest route, so the partner atoms can differ, as well as what the series changes. A route has a start and an end. Each is this route's own local minimum, with the reactants or the products side by side, and their lowest form can lie well under it. A site alone was relaxed once from the clean stack's structure, with no search for lower forms. Against 10 measured activation energies of H₂'s reaction with dangling bonds and of the H's loss, with zero-point terms, HSE06 was 0.35 eV off on average (16% of their size). That missed our marks, but beat predicting no change between like cases. The others' mean misses were: HISS 0.36 eV (17%), r²SCAN 0.39 eV (18%). At the Si and Ge of a channel, its barriers counted from H₂ in the gas were on average 0.33 eV too low (21%), and its energies to free an H atom 0.48 eV too high (18%). Some of the measured barriers count from H₂ dissolved in the oxide, which could move that first error by 0.1 eV (6%) either way. Those are all in Si, SiGe, SiC or SiO₂, and no other material's, passivant's or step's energy was checked."], "members": [{"member": "a dangling bond on Si, backed by three Si, at H114, 0.6 Å into the Si from interface 1, the upper (001) face of Si under HfSiO₄", "note": "In HSE06 and r²SCAN the H that is given off ends bonded to Hf134, and not as a free atom. In HSE06 the path from the end has to climb at least 0.75 eV out of a well past the top, which is more than its barrier. So no rate is given that way. In HSE06 the path passes a well of at least 0.75 eV, so it is more than one step, and only one of its tops was climbed. In r²SCAN the path from the end has to climb at least 0.70 eV out of a well past the top, which is more than its barrier. So no rate is given that way. In r²SCAN the path passes a well of at least 0.70 eV, so it is more than one step, and only one of its tops was climbed.", "HSE06": 0.95, "HISS": 0.95, "LC-ωPBE": 0.9, "r²SCAN": 0.72, "r²SCAN+rVV10": 0.59, "RPBE": 1.26}, {"member": "a dangling bond on Si, backed by three Si, at H126, 0.5 Å into the Si from interface 2, the lower (001) face of Si under HfSiO₄", "note": "In HSE06 and r²SCAN the H that is given off ends bonded to Si16, and not as a free atom.", "HSE06": 1.22, "HISS": 1.37, "LC-ωPBE": 1.42, "r²SCAN": 1.0, "r²SCAN+rVV10": 0.86, "RPBE": 1.27}, {"member": "a dangling bond on Si, backed by two Si and one O, at H108, 0.7 Å into the Si from interface 1, the upper (001) face of Si under HfSiO₄", "note": "In HSE06 and r²SCAN the H that is given off ends bonded to Si95, and not as a free atom.", "HSE06": 0.86, "HISS": 1.01, "LC-ωPBE": 1.22, "r²SCAN": 0.64, "r²SCAN+rVV10": 0.48, "RPBE": 0.99}, {"member": "a dangling bond on Si, backed by two Si and one O, at H120, 0.6 Å into the Si from interface 2, the lower (001) face of Si under HfSiO₄", "note": "In HSE06 and r²SCAN the H that is given off ends bonded to Si13, and not as a free atom. In HSE06 the program warned that an end may lie above its minimum, which would make the barrier from it too low. In HSE06 the path passes a well of at least 0.48 eV, so it is more than one step, and only one of its tops was climbed. In HSE06 the path dips at least 0.28 eV under its start on that side of the top, so the barrier from that dip is higher.", "HSE06": 1.05, "HISS": 1.22, "LC-ωPBE": 1.45, "r²SCAN": 0.83}], "agreement": {"margin": 0.05, "all methods": {"on_each_member's_sign": {"agree": 4, "disagree": 0}, "on_each_pair's_order": {"agree": 3, "disagree": 1, "too_close_to_tell": 2}}, "HISS against HSE06": {"on_each_member's_sign": {"agree": 4, "disagree": 0}, "on_each_pair's_order": {"agree": 5, "disagree": 1}, "mean_difference": 0.118, "mean_absolute_difference_as_percent_of_the_mean_size": 11.5, "mean_absolute_difference_in_changes_between_members_as_percent_of_their_mean_size": 43.2}, "LC-ωPBE against HSE06": {"on_each_member's_sign": {"agree": 4, "disagree": 0}, "on_each_pair's_order": {"agree": 4, "disagree": 1, "too_close_to_tell": 1}, "mean_difference": 0.227, "mean_absolute_difference_as_percent_of_the_mean_size": 24.8, "mean_absolute_difference_in_changes_between_members_as_percent_of_their_mean_size": 128.0}, "r²SCAN against HSE06": {"on_each_member's_sign": {"agree": 4, "disagree": 0}, "on_each_pair's_order": {"agree": 6, "disagree": 0}, "mean_difference": -0.223, "mean_absolute_difference_as_percent_of_the_mean_size": 21.8, "mean_absolute_difference_in_changes_between_members_as_percent_of_their_mean_size": 2.5}, "r²SCAN+rVV10 against HSE06": {"on_each_member's_sign": {"agree": 3, "disagree": 0}, "on_each_pair's_order": {"agree": 3, "disagree": 0}, "mean_difference": -0.367, "mean_absolute_difference_as_percent_of_the_mean_size": 36.3, "mean_absolute_difference_in_changes_between_members_as_percent_of_their_mean_size": 5.6}, "RPBE against HSE06": {"on_each_member's_sign": {"agree": 3, "disagree": 0}, "on_each_pair's_order": {"agree": 2, "disagree": 0, "too_close_to_tell": 1}, "mean_difference": 0.163, "mean_absolute_difference_as_percent_of_the_mean_size": 16.2, "mean_absolute_difference_in_changes_between_members_as_percent_of_their_mean_size": 72.2}}}, {"quantity": "the reaction energy between the separated reactants and products, in eV", "methods_and_checks": ["Plane-wave PAW DFT, with waves that fade out about a cutoff of 510 eV and end at 561, the one k-point (¼, ¼, ¼) and 0.01 eV of Gaussian smearing. A learned potential proposed each route, and r²SCAN and HSE06 each relaxed its ends and its elastic band, unless a member's note says otherwise. The other hybrids are single points on HSE06's path, and the other functionals on r²SCAN's. Each member has its own lowest route, so the partner atoms can differ, as well as what the series changes. A route has a start and an end. Each is this route's own local minimum, with the reactants or the products side by side, and their lowest form can lie well under it. A site alone was relaxed once from the clean stack's structure, with no search for lower forms. Against 10 measured activation energies of H₂'s reaction with dangling bonds and of the H's loss, with zero-point terms, HSE06 was 0.35 eV off on average (16% of their size). That missed our marks, but beat predicting no change between like cases. The others' mean misses were: HISS 0.36 eV (17%), r²SCAN 0.39 eV (18%). At the Si and Ge of a channel, its barriers counted from H₂ in the gas were on average 0.33 eV too low (21%), and its energies to free an H atom 0.48 eV too high (18%). Some of the measured barriers count from H₂ dissolved in the oxide, which could move that first error by 0.1 eV (6%) either way. Those are all in Si, SiGe, SiC or SiO₂, and no other material's, passivant's or step's energy was checked."], "members": [{"member": "a dangling bond on Si, backed by three Si, at H114, 0.6 Å into the Si from interface 1, the upper (001) face of Si under HfSiO₄", "note": "In HSE06 and r²SCAN the H that is given off ends bonded to Hf134, and not as a free atom. In HSE06 the path from the end has to climb at least 0.75 eV out of a well past the top, which is more than its barrier. So no rate is given that way. In HSE06 the path passes a well of at least 0.75 eV, so it is more than one step, and only one of its tops was climbed. In r²SCAN the path from the end has to climb at least 0.70 eV out of a well past the top, which is more than its barrier. So no rate is given that way. In r²SCAN the path passes a well of at least 0.70 eV, so it is more than one step, and only one of its tops was climbed.", "HSE06": 0.48, "HISS": 0.36, "LC-ωPBE": 0.3, "r²SCAN": 0.41, "r²SCAN+rVV10": 0.34, "RPBE": 0.76}, {"member": "a dangling bond on Si, backed by three Si, at H126, 0.5 Å into the Si from interface 2, the lower (001) face of Si under HfSiO₄", "note": "In HSE06 and r²SCAN the H that is given off ends bonded to Si16, and not as a free atom.", "HSE06": 0.29, "HISS": 0.19, "LC-ωPBE": 0.14, "r²SCAN": 0.22, "r²SCAN+rVV10": 0.15, "RPBE": 0.5}, {"member": "a dangling bond on Si, backed by two Si and one O, at H108, 0.7 Å into the Si from interface 1, the upper (001) face of Si under HfSiO₄", "note": "In HSE06 and r²SCAN the H that is given off ends bonded to Si95, and not as a free atom.", "HSE06": -0.08, "HISS": -0.21, "LC-ωPBE": -0.26, "r²SCAN": -0.17, "r²SCAN+rVV10": -0.24, "RPBE": 0.27}, {"member": "a dangling bond on Si, backed by two Si and one O, at H120, 0.6 Å into the Si from interface 2, the lower (001) face of Si under HfSiO₄", "note": "In HSE06 and r²SCAN the H that is given off ends bonded to Si13, and not as a free atom. In HSE06 the program warned that an end may lie above its minimum, which would make the barrier from it too low. In HSE06 the path passes a well of at least 0.48 eV, so it is more than one step, and only one of its tops was climbed. In HSE06 the path dips at least 0.28 eV under its start on that side of the top, so the barrier from that dip is higher.", "HSE06": -0.01, "HISS": -0.16, "LC-ωPBE": -0.19, "r²SCAN": -0.09, "r²SCAN+rVV10": -0.17, "RPBE": 0.42}], "agreement": {"margin": 0.05, "all methods": {"on_each_member's_sign": {"agree": 2, "disagree": 2}, "on_each_pair's_order": {"agree": 5, "disagree": 0, "too_close_to_tell": 1}}, "HISS against HSE06": {"on_each_member's_sign": {"agree": 3, "disagree": 0, "too_close_to_tell": 1}, "on_each_pair's_order": {"agree": 5, "disagree": 0, "too_close_to_tell": 1}, "mean_difference": -0.125, "mean_absolute_difference_as_percent_of_the_mean_size": 58.1, "mean_absolute_difference_in_changes_between_members_as_percent_of_their_mean_size": 8.1}, "LC-ωPBE against HSE06": {"on_each_member's_sign": {"agree": 3, "disagree": 0, "too_close_to_tell": 1}, "on_each_pair's_order": {"agree": 6, "disagree": 0}, "mean_difference": -0.172, "mean_absolute_difference_as_percent_of_the_mean_size": 80.2, "mean_absolute_difference_in_changes_between_members_as_percent_of_their_mean_size": 4.5}, "r²SCAN against HSE06": {"on_each_member's_sign": {"agree": 3, "disagree": 0, "too_close_to_tell": 1}, "on_each_pair's_order": {"agree": 6, "disagree": 0}, "mean_difference": -0.0775, "mean_absolute_difference_as_percent_of_the_mean_size": 36.0, "mean_absolute_difference_in_changes_between_members_as_percent_of_their_mean_size": 3.5}, "r²SCAN+rVV10 against HSE06": {"on_each_member's_sign": {"agree": 3, "disagree": 0, "too_close_to_tell": 1}, "on_each_pair's_order": {"agree": 6, "disagree": 0}, "mean_difference": -0.15, "mean_absolute_difference_as_percent_of_the_mean_size": 69.8, "mean_absolute_difference_in_changes_between_members_as_percent_of_their_mean_size": 4.0}, "RPBE against HSE06": {"on_each_member's_sign": {"agree": 2, "disagree": 1, "too_close_to_tell": 1}, "on_each_pair's_order": {"agree": 6, "disagree": 0}, "mean_difference": 0.318, "mean_absolute_difference_as_percent_of_the_mean_size": 147.7, "mean_absolute_difference_in_changes_between_members_as_percent_of_their_mean_size": 36.9}}}]}